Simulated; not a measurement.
{"material": "amorphous SiO₂/largely crystalline HfO₂ with an oxide layer of 75% Th and 25% B", "family": "dipole layers between amorphous silica and largely crystalline hafnia", "design": {"dopant": "B", "codopant": "Th", "share": 75}, "added_cations_1e14_per_cm2": {"B": 1.81, "Th": 5.44}, "method": "Learned potentials made this structure. NEP89 quenched the two films, and PET-MAD relaxed them, and then, with every mass set to 25 u, melted the middle of the stack at 5000 K, held it at 3200 K for 4.5 ps, cooled it to 1400 K in 9 ps and then to 100 K, and relaxed it. r²SCAN at 500 eV (PAW, Γ point, dipole correction) then relaxed it for up to 12 steps, towards 0.12 eV/Å. Atoms tagged 0 stayed where the potentials put them, and those tagged 2 moved as one body. The undoped stacks' and crystalline oxides' values were calculated beforehand in the DFT code, with the same PAW files. A threshold shift is the vacuum step of a blank, which is the same stack with a layer of HfO₂, less this stack's.", "check_against_measurements": "This method missed its check: for six elements, differences between mean shifts were 0.32 V off, where 0.25 was allowed and predicting no change gives 0.44. That supports a large change's direction, and not its size. The other quantities are unchecked. No measured shift was compared for B. No measured shift was compared for Th.", "limits": "There is no silicon channel, gate metal or fixed charge, and the layer was put at the interface by hand. The potentials have no explicit long-range electrostatics. PET-MAD's energies favour large dipoles more than r²SCAN's do, so it probably exaggerates differences between layers. The slab's free faces can set its gap. The melt's height is fixed by an assumed volume for each oxide, which the added thickness mostly repeats.", "note": "This is one small glass. Its step scatters from glass to glass by 0.6 to 1.2 V, depending on the layer, so only the mean of many is a prediction. A state's shares are as the DFT code divides it among the atoms, and another division would give other shares.", "zero_of_the_shifts": "The blank only adds HfO₂ to HfO₂, which should shift nothing, yet its vacuum step lies 0.26 ± 0.05 V from that of the stack with no layer, for an unknown cause. So the zero of these shifts is unsure by about that much, and those from the blank were mostly more negative than the measured ones.", "threshold_shift_of_all_cells_V": {"mean": -0.376, "standard_error": 0.064, "cells": 128, "mean_from_the_stack_with_no_layer": -0.111}, "r2SCAN": {"vacuum_step_hafnia_less_silica_eV": 0.769, "slab_gap_eV": 0.605, "highest_filled_state_shares": {"O": 0.95, "Si": 0.0, "Hf": 0.05, "Th": 0.0, "B": 0.0}, "lowest_empty_state_shares": {"O": 0.43, "Si": 0.57, "Hf": 0.0, "Th": 0.0, "B": 0.0}, "threshold_shift_V": -2.591, "largest_force_left_eV_per_angstrom": 1.354, "dopants": {"B": {"effective_coordination_number": 2.96, "oxygen_bond_angstrom": 1.372, "share_of_its_oxygens_on_Si": 0.17, "share_of_its_oxygens_on_Hf": 0.67}, "Th": {"effective_coordination_number": 5.58, "oxygen_bond_angstrom": 2.336, "share_of_its_oxygens_on_Si": 0.22, "share_of_its_oxygens_on_Hf": 0.78}}, "Si_O_Si_bridges": 42, "oxygens_on_one_Si": 11, "O_O_bonds": 0}, "structure_from_the_learned_potentials": {"cell_angstrom": [10.5, 10.5, 29.0], "elements": "O O Si O O O O O O Si Si Si Si O O Si O Si O O O Si Si O O Si O O Si O O O O Si O Si Si O O Si O O O O O O O O Si O O O Si O O O O Si Si Si Si O Si Si O O O O O Si O O Hf O O Hf O Hf Hf O O O Hf Hf O O Hf O Hf O Hf O O O Hf O Hf O O O O O Hf O O O O O O O O O O O O O O O O Hf O O Hf Hf O O O Hf O O Hf Hf O O O Hf O O Hf Hf O Hf Hf Hf O Th Th O O O O O Th O O O O B O B Th O Th O O O Th", "tags": "11001001010010001110111011101010100111100110100101100101011000010011101021212121212121112222221211111221222211121111211111121122221122221221212211111111111111111111111", "positions_angstrom": [[9.376, 2.926, 12.501], [4.347, 8.607, 9.613], [0.344, 5.976, 5.944], [9.718, 9.804, 5.132], [1.527, 4.142, 11.789], [4.152, 6.838, 7.631], [7.251, 0.693, 5.017], [8.517, 4.425, 10.607], [0.529, 8.757, 7.251], [6.286, 1.038, 10.519], [0.458, 9.596, 8.623], [3.5, 6.407, 6.204], [3.075, 6.963, 12.98], [6.832, 5.11, 6.494], [0.654, 3.058, 7.676], [5.507, 4.121, 6.362], [6.834, 10.409, 9.496], [9.568, 9.262, 11.453], [6.04, 4.46, 10.073], [6.113, 8.684, 7.636], [1.889, 2.179, 9.917], [4.932, 3.517, 9.434], [7.046, 4.842, 11.23], [4.323, 5.068, 5.747], [3.169, 8.288, 13.915], [2.967, 8.769, 10.48], [4.191, 5.818, 13.372], [5.189, 3.599, 7.87], [0.653, 2.07, 8.946], [5.562, 2.706, 5.49], [1.244, 3.324, 16.684], [8.28, 10.356, 7.22], [5.493, 0.483, 11.831], [6.818, 10.139, 7.903], [4.544, 0.043, 5.1], [3.876, 0.759, 12.148], [2.545, 3.238, 10.967], [6.236, 8.252, 13.212], [9.832, 9.516, 9.816], [5.759, 1.071, 5.654], [3.595, 9.379, 7.251], [8.305, 6.78, 13.723], [3.526, 4.078, 9.968], [9.48, 6.137, 6.874], [3.486, 2.294, 11.888], [8.721, 3.647, 7.224], [3.735, 7.748, 5.242], [1.752, 8.934, 9.43], [0.486, 8.895, 5.617], [9.845, 2.287, 9.836], [6.762, 6.35, 11.546], [1.92, 6.02, 6.422], [4.563, 8.34, 8.055], [5.187, 1.962, 9.786], [1.916, 9.595, 5.172], [8.654, 4.18, 14.677], [0.292, 7.362, 5.048], [7.446, 7.442, 12.518], [8.073, 3.228, 13.478], [8.717, 0.44, 5.748], [3.476, 9.358, 5.622], [0.119, 4.393, 5.465], [10.071, 3.192, 6.459], [8.87, 2.858, 10.916], [9.642, 1.796, 5.747], [0.574, 0.648, 8.247], [3.028, 7.438, 11.427], [3.051, 10.154, 11.311], [5.509, 4.598, 15.01], [8.234, 5.179, 7.361], [7.538, 1.964, 10.924], [5.866, 0.78, 7.25], [6.658, 5.9, 22.457], [0.14, 6.855, 15.77], [4.909, 7.013, 22.166], [7.069, 3.798, 15.988], [6.656, 4.526, 23.929], [2.792, 4.712, 17.176], [1.41, 3.236, 23.557], [7.525, 1.981, 14.315], [3.16, 4.527, 23.928], [8.618, 0.512, 18.255], [8.409, 8.486, 23.553], [0.844, 8.397, 14.193], [1.412, 9.741, 21.97], [7.477, 5.433, 16.961], [9.007, 0.283, 14.37], [10.18, 5.819, 20.345], [3.158, 5.9, 22.454], [3.158, 9.776, 23.929], [10.159, 0.653, 22.453], [10.159, 4.529, 23.929], [3.159, 2.086, 23.983], [6.659, 7.336, 23.982], [1.469, 10.178, 19.633], [1.41, 4.49, 21.973], [1.213, 7.598, 17.271], [3.168, 5.692, 20.404], [5.678, 7.918, 16.306], [6.462, 3.295, 19.629], [10.335, 3.397, 19.284], [8.407, 4.491, 21.974], [8.409, 3.236, 23.556], [8.281, 3.062, 17.614], [10.159, 2.088, 23.981], [3.158, 7.335, 23.979], [4.909, 1.764, 22.166], [10.159, 7.339, 23.981], [9.534, 8.94, 14.982], [5.879, 2.284, 16.884], [3.039, 6.807, 16.878], [8.407, 9.74, 21.969], [9.06, 0.04, 12.353], [10.224, 0.277, 20.364], [6.724, 0.393, 20.29], [0.466, 8.61, 18.895], [8.408, 7.015, 22.165], [1.272, 5.635, 18.151], [1.672, 9.11, 16.055], [4.869, 9.865, 19.868], [8.618, 7.42, 18.215], [3.2, 0.482, 20.367], [10.276, 2.17, 17.628], [6.658, 0.65, 22.456], [7.306, 9.924, 15.241], [3.051, 3.635, 18.934], [10.158, 9.779, 23.922], [1.41, 8.486, 23.553], [4.908, 9.738, 21.972], [1.41, 1.767, 22.166], [7.021, 1.684, 18.645], [1.312, 4.632, 19.888], [4.91, 4.488, 21.971], [6.66, 2.086, 23.982], [6.659, 9.777, 23.928], [4.909, 8.484, 23.555], [1.591, 2.56, 13.991], [8.408, 1.767, 22.165], [3.158, 0.65, 22.457], [4.727, 7.404, 17.921], [1.408, 7.016, 22.164], [4.797, 4.508, 19.859], [10.158, 5.901, 22.457], [4.91, 3.235, 23.555], [3.438, 8.774, 18.848], [8.608, 9.206, 19.583], [1.911, 0.957, 15.428], [1.23, 0.843, 18.043], [5.23, 0.672, 18.306], [6.487, 5.789, 20.278], [3.142, 4.595, 15.14], [8.283, 8.278, 11.438], [5.211, 9.495, 14.624], [0.718, 10.426, 13.978], [3.711, 0.51, 13.719], [4.774, 5.367, 18.026], [6.934, 3.965, 12.599], [4.306, 5.005, 14.499], [9.97, 1.43, 15.768], [5.006, 1.216, 17.054], [8.325, 5.072, 19.219], [4.185, 0.658, 16.198], [8.115, 7.472, 15.854], [0.276, 8.519, 12.228], [6.075, 8.426, 19.159], [1.588, 6.437, 13.444], [0.754, 4.386, 13.909]]}, "structure_after_r2SCAN": {"cell_angstrom": [10.5, 10.5, 29.0], "elements": "O O Si O O O O O O Si Si Si Si O O Si O Si O O O Si Si O O Si O O Si O O O O Si O Si Si O O Si O O O O O O O O Si O O O Si O O O O Si Si Si Si O Si Si O O O O O Si O O Hf O O Hf O Hf Hf O O O Hf Hf O O Hf O Hf O Hf O O O Hf O Hf O O O O O Hf O O O O O O O O O O O O O O O O Hf O O Hf Hf O O O Hf O O Hf Hf O O O Hf O O Hf Hf O Hf Hf Hf O Th Th O O O O O Th O O O O B O B Th O Th O O O Th", "tags": "11001001010010001110111011101010100111100110100101100101011000010011101021212121212121112222221211111221222211121111211111121122221122221221212211111111111111111111111", "positions_angstrom": [[9.249, 3.507, 11.696], [4.358, 8.685, 9.586], [0.344, 5.976, 5.944], [9.718, 9.804, 5.132], [1.579, 4.581, 11.737], [4.152, 6.838, 7.631], [7.251, 0.693, 5.017], [7.897, 4.646, 9.598], [0.529, 8.757, 7.251], [6.071, 1.172, 10.363], [0.458, 9.596, 8.623], [3.5, 6.407, 6.204], [3.138, 7.26, 12.976], [6.832, 5.11, 6.494], [0.654, 3.058, 7.676], [5.507, 4.121, 6.362], [6.772, 10.509, 9.483], [9.45, 9.412, 11.327], [5.293, 4.53, 10.264], [6.113, 8.684, 7.636], [1.174, 2.324, 10.264], [4.537, 3.454, 9.319], [6.663, 5.172, 10.784], [4.323, 5.068, 5.747], [3.149, 8.619, 13.862], [2.981, 8.92, 10.432], [4.306, 6.154, 13.306], [5.189, 3.599, 7.87], [0.375, 2.07, 8.936], [5.562, 2.706, 5.49], [1.251, 3.718, 16.4], [8.28, 10.356, 7.22], [5.375, 0.803, 11.782], [6.818, 10.139, 7.903], [4.544, 0.043, 5.1], [3.725, 1.032, 11.972], [2.214, 3.418, 10.868], [5.651, 8.69, 12.366], [9.749, 9.495, 9.684], [5.759, 1.071, 5.654], [3.595, 9.379, 7.251], [7.456, 7.31, 13.518], [3.002, 3.858, 9.484], [9.48, 6.137, 6.874], [3.332, 2.55, 11.657], [8.721, 3.647, 7.224], [3.735, 7.748, 5.242], [1.744, 8.954, 9.401], [0.486, 8.895, 5.617], [9.315, 2.268, 9.29], [6.563, 6.709, 10.944], [1.92, 6.02, 6.422], [4.563, 8.34, 8.055], [4.841, 1.887, 9.584], [1.916, 9.595, 5.172], [8.848, 4.679, 14.147], [0.292, 7.362, 5.048], [6.938, 7.82, 12.093], [8.218, 3.748, 12.96], [8.717, 0.44, 5.748], [3.476, 9.358, 5.622], [0.119, 4.393, 5.465], [10.071, 3.192, 6.459], [8.48, 3.14, 10.3], [9.642, 1.796, 5.747], [0.574, 0.648, 8.247], [2.974, 7.642, 11.415], [3.0, 10.39, 11.099], [5.692, 4.786, 14.748], [8.234, 5.179, 7.361], [7.156, 2.329, 10.663], [5.866, 0.78, 7.25], [6.812, 6.303, 22.216], [-0.016, 7.076, 15.512], [5.063, 7.416, 21.926], [7.308, 4.035, 15.602], [6.811, 4.93, 23.689], [2.859, 5.137, 16.992], [1.565, 3.639, 23.317], [7.787, 2.484, 13.856], [3.314, 4.93, 23.687], [8.751, 0.875, 18.016], [8.564, 8.89, 23.312], [0.756, 8.593, 14.058], [1.566, 10.145, 21.73], [7.641, 5.699, 16.624], [9.069, 0.598, 14.073], [10.315, 6.168, 20.119], [3.312, 6.303, 22.214], [3.313, 10.18, 23.688], [10.313, 1.056, 22.212], [10.313, 4.933, 23.689], [3.313, 2.489, 23.743], [6.813, 7.739, 23.741], [1.68, 10.563, 19.392], [1.565, 4.894, 21.733], [0.905, 7.833, 17.147], [3.287, 6.091, 20.156], [5.645, 8.331, 16.004], [6.542, 3.707, 19.243], [10.428, 3.703, 19.087], [8.561, 4.894, 21.734], [8.564, 3.639, 23.316], [8.435, 3.402, 17.315], [10.313, 2.491, 23.741], [3.312, 7.739, 23.739], [5.063, 2.168, 21.926], [10.313, 7.742, 23.74], [9.401, 9.183, 14.65], [6.14, 2.488, 16.472], [2.866, 7.214, 16.739], [8.562, 10.144, 21.728], [9.084, 0.317, 12.064], [10.377, 0.678, 20.118], [6.854, 0.796, 20.023], [0.563, 8.984, 18.814], [8.563, 7.419, 21.925], [1.213, 5.91, 17.942], [1.405, 9.363, 15.962], [5.007, 10.28, 19.618], [8.963, 7.766, 17.89], [3.364, 0.927, 20.141], [10.37, 2.497, 17.411], [6.813, 1.054, 22.216], [7.27, 10.375, 14.758], [3.148, 4.045, 18.683], [10.312, 10.182, 23.682], [1.564, 8.889, 23.313], [5.063, 10.141, 21.732], [1.565, 2.171, 21.926], [7.131, 2.054, 18.354], [1.433, 4.938, 19.68], [5.064, 4.892, 21.731], [6.814, 2.489, 23.742], [6.814, 10.18, 23.688], [5.064, 8.887, 23.315], [1.531, 2.738, 13.766], [8.563, 2.17, 21.925], [3.313, 1.054, 22.217], [4.617, 7.905, 17.606], [1.563, 7.419, 21.924], [4.967, 4.996, 19.602], [10.312, 6.305, 22.217], [5.064, 3.638, 23.314], [3.45, 9.311, 18.623], [8.849, 9.624, 19.385], [1.921, 1.145, 15.219], [1.367, 1.196, 17.783], [5.363, 1.026, 18.0], [6.677, 6.167, 20.017], [3.326, 4.839, 15.028], [8.076, 8.572, 11.298], [5.228, 9.808, 14.192], [0.698, 10.617, 13.757], [3.548, 0.77, 13.526], [4.805, 5.888, 17.776], [7.012, 4.51, 12.196], [4.474, 5.259, 14.356], [10.015, 1.7, 15.562], [5.194, 1.481, 16.7], [8.507, 5.429, 18.932], [4.316, 0.939, 15.884], [8.026, 7.744, 15.621], [0.097, 8.597, 12.11], [6.036, 8.754, 18.862], [1.676, 6.711, 13.47], [0.898, 4.649, 13.967]]}, "run_times": ["melt and quench of 2 cells with the learned potential PET-MAD, 64 runs (167 atoms): 2,367 to 5,486 s each on 4 vCPUs (AMD EPYC, Intel Xeon).", "r²SCAN relaxation, 128 runs (167 atoms): 151 to 1,305 s each on 16 vCPUs (AMD EPYC, Intel Xeon).", "HSE06 single point, 4 runs (167 atoms): 779 to 1,494 s each on 16 vCPUs (AMD EPYC, Intel Xeon)."]}